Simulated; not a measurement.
{"what": "The passage of one Pb atom through monolayer 1H-MoS₂ with no defect.", "series": ["Metals through monolayer 1H-MoS₂ with no defect (the metal changes)", "Pb through openings in monolayer 1H-MoS₂ (the opening changes)", "Pb through sheets with no defect (the sheet changes)"], "method": "Plane-wave PAW DFT in our DFT code, with a smooth cutoff about 450 eV, Gaussian smearing of 0.01 eV, a dipole correction and a search for lower electronic states at each minimum and top. Structures, and every value that names no other method, are from r²SCAN+rVV10 on Γ alone, at its own lattice constant. The values of HSE06+rVV10, rev-vdW-DF2, RPBE are single points at those structures, and not their own minima or saddles. HSE06's rVV10 has our DFT code's own fitted damping. RPBE has no dispersion. Each value under energies includes the change that r²SCAN+rVV10 gave on a Γ-centred 3×3 k-mesh. The periodic cell is neutral, with one guest, and the sheet free-standing, with no substrate, metal film or field. Energies are static, with no zero-point or thermal terms, and with collinear spin and no spin–orbit coupling.", "search": "The learned potential PET-MAD-S 1.6 proposed the structures: it dropped the atom on up to ten spots of each face (or of one, where they're alike) and put it at 16 random places in the sheet, all within 2.4 Å of the cell's middle, and relaxed 5 ways through, of which 3 had their minima relaxed in DFT. The minima and tops given here were then relaxed in r²SCAN+rVV10, with every atom free and the cell fixed, the tops by a climbing elastic band. The atom was also dropped on any of the usual sites that those lacked in r²SCAN+rVV10 itself. The path is the lowest over all those hops, which may be joined through copies by symmetry. Hops that looked far lower than the highest weren't climbed. No path was tried on which the atom stays behind in place of one of the sheet's, so a lower route may exist.", "lab_check": "The barriers are unchecked, as we found no measured one for a metal's passage through a known opening. Against related measurements, mostly on supported sheets or bulk crystals, r²SCAN+rVV10 missed two of our marks. Taking a top under the free atom's energy plus 0.3 eV as passable, it gave 4 of 5 reported outcomes (3 of them inferred with DFT's help), but not the only one that was blocked, Au at bilayer silica. For K on graphene it gave a binding 46% (0.46 eV) stronger, and a height just over 7% lower, than those on graphite, against marks of 25% and 7%. It met our marks on 6 bond lengths in graphene's holes (1.2% off on average; 4 are EXAFS fits of N-doped carbon powders) and on adatoms' sites and magnetism (5 of 6 right, but not Co's site).", "known_errors": "The search can miss a lower path or minimum. A second one, with other random starts and twice the effort, moved 5 of 58 random cases' barriers by over 0.1 eV: one down by 0.4 eV (53%), and four up by 8 to 14%. Another learned potential led DFT to a barrier over 0.1 eV lower in 2 of 27 (by 4 to 5%), and to such a deeper minimum in 1 of 28 (by 7% of its binding). Cells about twice as large moved 10 barriers by 0.05 eV on average (1.5% of their mean, but 45% of the smallest), and their binding energies by up to 7%, though the cases that depend most on the k-mesh weren't among them. In 4 cases VASP, on the same structures, differed by up to 0.02 eV in the barrier (at most 8%) and up to 0.13 eV in the binding energy (29% of that one).", "definitions": "A minimum counts if the guest has pulled none of the sheet's atoms from its place, or else only where no other was found. A landing is the lowest such one that an atom dropped from that side relaxed into, which can lie within the sheet, or at which the proposed paths stopped at over 2.1 Å from the middle on that side, if the way from there has the same top. A barrier is the path's top over that landing, so it leaves out the energy to get away again afterwards. The binding energy is the free atom's and the empty sheet's, less that of the deepest minimum that counts, which needn't lie on the path. A height is over the sheet's middle plane, as that lies about the atom. The solid metal is fcc Pb.", "empty_sheet": {"cell": "Mo27S54", "unstrained_lattice_constant_A": 3.172, "faces_are_alike": true, "widest_straight_channel_radius_to_the_nuclei_A": 1.83, "cell_moment_muB": {"r²SCAN+rVV10": 0.0, "HSE06+rVV10": 0.0, "rev-vdW-DF2": 0.0, "RPBE": 0.0}, "highest_filled_and_lowest_empty_level_from_the_upper_vacuum_eV": {"r²SCAN+rVV10": [-6.17, -4.39], "HSE06+rVV10": [-6.45, -4.27]}}, "free_atom_moment_muB": {"r²SCAN+rVV10": 2.0, "HSE06+rVV10": 2.0, "rev-vdW-DF2": 2.0, "RPBE": 2.0}, "outcome": "In r²SCAN+rVV10 the cell's moment is 2 μB at the upper landing and 0 at the top, so the barrier assumes that the spin changes freely on the way.", "energies": {"barrier_from_above_eV": {"r²SCAN+rVV10": 7.11, "HSE06+rVV10": 6.46, "rev-vdW-DF2": 6.93, "RPBE": 7.41}, "binding_energy_eV": {"r²SCAN+rVV10": 1.11, "HSE06+rVV10": 1.11, "rev-vdW-DF2": 1.16, "RPBE": 0.59}, "top_over_the_free_atom_eV": {"r²SCAN+rVV10": 6.0, "HSE06+rVV10": 5.36, "rev-vdW-DF2": 5.76, "RPBE": 6.82}, "deepest_minimum_over_the_solid_metal_eV": {"r²SCAN+rVV10": 1.99}, "top_over_the_solid_metal_eV": {"r²SCAN+rVV10": 9.1}}, "agreement": {"barrier_from_above": "The 4 functionals span 0.95 eV (13% of r²SCAN+rVV10's value), and agree on the sign.", "binding_energy": "The 4 functionals span 0.57 eV (51% of r²SCAN+rVV10's value), and agree on the sign.", "top_over_the_free_atom": "The 4 functionals span 1.46 eV (24% of r²SCAN+rVV10's value), and agree on the sign."}, "rates": {"about": "log₁₀ of the passages a second of an atom at the upper landing, by Arrhenius's law with an assumed, and not calculated, attempt frequency of 10¹³ per second. It leaves out getting away on the far side, and the atom's leaving by easier ways.", "at_100_C": {"r²SCAN+rVV10": -83.0, "HSE06+rVV10": -74.2, "rev-vdW-DF2": -80.6, "RPBE": -87.1, "spread_in_decades": 12.8}, "at_400_C": {"r²SCAN+rVV10": -40.2, "HSE06+rVV10": -35.4, "rev-vdW-DF2": -38.9, "RPBE": -42.5, "spread_in_decades": 7.1}}, "landing_from_above": {"height_A": 4.18, "nearest_neighbours_A": {"S": [2.63]}, "guest_hirshfeld_moment_muB": 1.32, "guest_bader_charge_e": 0.35, "largest_move_of_a_sheet_atom_A": 0.03, "cell_moment_muB": {"r²SCAN+rVV10": 2.0, "HSE06+rVV10": 2.0, "rev-vdW-DF2": 2.0, "RPBE": 2.0}, "highest_filled_and_lowest_empty_level_from_the_upper_vacuum_eV": {"r²SCAN+rVV10": [-4.6, -4.15], "HSE06+rVV10": [-4.72, -4.02]}}, "top_of_the_path": {"height_A": -1.43, "nearest_neighbours_A": {"S": [2.33], "Mo": [2.62, 3.15, 3.15]}, "guest_hirshfeld_moment_muB": 0.0, "guest_bader_charge_e": 0.84, "sheet_bonds_opened": ["Mo–S from 2.40 to 3.36 Å", "Mo–S from 2.40 to 4.85 Å"], "sheet_bonds_made": ["Mo–S from 3.98 to 2.69 Å", "Mo–S from 3.98 to 2.50 Å"], "largest_move_of_a_sheet_atom_A": 1.41, "cell_moment_muB": {"r²SCAN+rVV10": 0.0, "HSE06+rVV10": 0.0, "rev-vdW-DF2": 0.0, "RPBE": 0.0}, "highest_filled_and_lowest_empty_level_from_the_upper_vacuum_eV": {"r²SCAN+rVV10": [-5.38, -4.93], "HSE06+rVV10": [-5.7, -4.78]}, "energy_of_bending_the_sheet_alone_eV": 8.5}, "path": {"about": "From above to below, in r²SCAN+rVV10, without the finer mesh. Energies count from the landing from above, and the images' include the smearing's entropy.", "steps": [{"minimum_eV": 0.0, "height_A": 4.18, "nearest_neighbours_A": {"S": [2.63]}}, {"hop": "climbed", "top_eV": 7.1, "images_height_A": [4.18, 3.58, 2.32, 0.97, -0.3, -1.43, -2.67, -3.72, -4.18], "images_eV": [0.0, 0.73, 4.58, 7.04, 7.01, 7.1, 2.19, 0.43, 0.0], "images_cell_moment_muB": [2.0, 2.0, 0.0, 0.0, 0.0, 0.0, 0.0, 2.0, 2.0]}, {"minimum_eV": 0.0, "height_A": -4.18, "nearest_neighbours_A": {"S": [2.63]}}], "higher_paths_tops_eV": [7.46, 8.18]}, "structures": {"about": "Cartesian positions in Å, from r²SCAN+rVV10, of the guest and of 24 of the sheet's atoms about its way.", "cell": [[14.276, 8.242, 0.0], [-14.276, 8.242, 0.0], [0.0, 0.0, 17.0]], "empty": ["Mo 3.17 1.83 0.00", "S -3.17 3.66 1.56", "S -3.17 3.66 -1.56", "Mo 0.00 1.83 0.00", "S 1.59 0.92 1.56", "S 1.59 0.92 -1.56", "Mo -1.59 4.58 0.00", "S 0.00 3.66 1.56", "S 0.00 3.66 -1.56", "Mo 1.59 4.58 0.00", "Mo 0.00 -3.66 0.00", "Mo -1.59 -0.92 0.00", "S 0.00 -1.83 1.56", "S 0.00 -1.83 -1.56", "Mo 1.59 -0.92 0.00", "S 3.17 -1.83 1.56", "S 3.17 -1.83 -1.56", "S -3.17 -1.83 1.56", "S -3.17 -1.83 -1.56", "S -4.76 0.92 1.56", "S -4.76 0.92 -1.56", "Mo -3.17 1.83 0.00", "S -1.59 0.92 1.56", "S -1.59 0.92 -1.56"], "landing_from_above": ["Pb -1.56 0.93 4.17", "Mo 3.17 1.83 0.00", "S -3.17 3.66 1.56", "S -3.18 3.67 -1.57", "Mo 0.02 1.84 -0.02", "S 1.58 0.92 1.56", "S 1.60 0.91 -1.57", "Mo -1.59 4.57 0.00", "S 0.00 3.66 1.56", "S 0.00 3.67 -1.57", "Mo 1.59 4.58 0.00", "Mo 0.00 -3.66 0.00", "Mo -1.59 -0.94 -0.02", "S -0.01 -1.83 1.56", "S 0.01 -1.84 -1.57", "Mo 1.58 -0.91 0.00", "S 3.17 -1.83 1.56", "S 3.17 -1.83 -1.55", "S -3.17 -1.83 1.56", "S -3.18 -1.84 -1.57", "S -4.75 0.92 1.56", "S -4.77 0.91 -1.57", "Mo -3.19 1.84 -0.02", "S -1.59 0.92 1.53", "S -1.59 0.92 -1.56"], "top_of_the_path": ["Pb -0.61 1.48 -1.76", "Mo 3.53 1.61 0.04", "S -3.13 3.54 1.35", "S -3.22 3.72 -1.72", "Mo 1.21 2.53 -0.19", "S 1.68 0.82 1.42", "S 2.11 0.76 -1.71", "Mo -1.63 4.70 -0.13", "S -0.04 3.79 1.42", "S 0.13 4.20 -1.71", "Mo 1.57 5.00 0.04", "Mo -0.02 -3.64 -0.06", "Mo -1.75 -1.07 -0.32", "S -0.09 -1.73 1.35", "S 0.03 -1.90 -1.72", "Mo 1.67 -1.02 -0.13", "S 3.17 -1.85 1.55", "S 3.33 -1.93 -1.57", "S -3.18 -1.80 1.46", "S -3.44 -2.09 -1.65", "S -4.73 0.89 1.46", "S -5.12 0.81 -1.65", "Mo -3.39 1.77 -0.32", "S -1.55 0.94 0.89", "S -2.56 0.35 -2.35"]}, "run_times": ["relaxation with r²SCAN+rVV10 in our DFT code (3 atoms): 6 s on 8 vCPUs (AMD EPYC).", "starting structures, relaxed by the learned potential PET-MAD-S 1.6 (81 atoms): 48 s on 4 vCPUs (AMD EPYC).", "r²SCAN+rVV10 relaxations in our DFT code, with searches for lower electronic states, 12 runs (81 to 82 atoms): 88 to 458 s each on 16 vCPUs (AMD EPYC).", "a search for resting places and paths, by the learned potential PET-MAD-S 1.6 (82 atoms): 2,084 s on 8 vCPUs (AMD EPYC).", "r²SCAN+rVV10 climbing elastic band in our DFT code, with a search for lower electronic states at its top, 4 runs (82 atoms): 1,520 to 6,510 s each on 16 vCPUs (AMD EPYC).", "single points in our DFT code, with searches for lower electronic states, by r²SCAN+rVV10, rev-vdW-DF2, RPBE, 4 runs (1 to 82 atoms): 247 to 718 s each on 16 vCPUs (AMD EPYC).", "HSE06+rVV10 single point in our DFT code, started from r²SCAN+rVV10's, with searches for lower electronic states, 4 runs (1 to 82 atoms): 20 to 69 s each on one H200.", "single points in our DFT code, with searches for lower electronic states, by r²SCAN+rVV10 (81 atoms): 183 s on 16 vCPUs (AMD EPYC).", "r²SCAN+rVV10 relaxation of the solid metal in our DFT code (1 atoms): 16 s on 8 vCPUs (AMD EPYC)."]}